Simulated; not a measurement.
{"formula": "CrTi3Se8", "space_group": "R-3m", "property": "orbital make-up of the electronic states", "method": {"name": "r²SCAN+rVV10, with Löwdin's projections of the states", "program": "our DFT code", "known_error": "In our tests on 61 crystals, our DFT code and VASP agreed within 0.05 eV on a centre and 1 point on a share nine times in ten, but another choice of orbitals often changes a share by 10 to 60% of itself, and typically moves a centre by 0.1 eV, or by 0.3 for an early metal's d and 0.7 for a metal's p."}, "notes": ["Our DFT code projects the states on free atoms' orbitals, made orthogonal by Löwdin's method, and our own script averages over energy, so counts and shares are approximate.", "A shell's centre is the mean energy of the middle 80% of its filled states, over all its element's atoms, and its marks are the means around their 10% and 90% points. Its count includes its share of the bonds, so a formally empty shell has one too.", "Energies are from the Fermi level, and states are counted down to −17 eV. A shell may have gaps between its marks, so its centre is a mean and needn't be a level. Weight in a distant band can pull a mark far out, and the centre too.", "Densities of states are of both spins, and are converged to about 5%, except beside narrow peaks and in dips. Those at the Fermi level are averaged over about 0.1 eV, so beside a steep edge they take in its tail.", "The rest of the states lies in shells that aren't named, such as most elements' outer s, or in no orbital, as between the atoms. Most metals' empty p shells aren't projected on, so their neighbours' counts and shares take in part of that weight.", "These states are calculated without spin–orbit coupling, which would split Se 4p.", "The remaining notes are on the crystal's structure and ground state.", "Without a U, r²SCAN+rVV10 can turn an insulating sulfide or selenide with moments into a metal, as r²SCAN did GaV₄S₈ in our tests, though most such metals had no gap in HSE06 either.", "r²SCAN+rVV10 can give a metal moments that are too large, or that the real one lacks, and can choose the wrong order."], "values": {"filled_shells": {"Cr 3d": {"electrons_per_atom": 4.8, "centre_eV": -2.01, "lower_mark_eV": -4.7, "upper_mark_eV": -0.6}, "Ti 3d": {"electrons_per_atom": 2.7, "centre_eV": -2.61, "lower_mark_eV": null, "upper_mark_eV": -1.0}, "Se 4p": {"electrons_per_atom": 4.4, "centre_eV": -2.59, "lower_mark_eV": -4.4, "upper_mark_eV": -0.8}}, "states_at_the_fermi_level_per_eV_per_atom": 0.32, "mean_states_per_eV_per_atom_in_ranges_from_the_fermi_level": {"−1.5 to 0 eV": 0.65, "−0.3 to 0 eV": 0.34, "0 to 0.3 eV": 0.2, "0 to 1.5 eV": 0.45}, "shares_at_the_fermi_level_percent": {"Se 4p": 71, "Ti 3d": 16, "Cr 3d": 10, "the rest": 2}, "states_at_the_fermi_level_per_eV_per_atom_of_its_element": {"Cr 3d": 0.38, "Ti 3d": 0.21, "Se 4p": 0.34}}, "structure": {"cell": {"a": 7.008, "c": 18.793}, "sites": [["Cr", "3a", 0, 0, 0], ["Ti", "9e", 0.5, 0, 0], ["Se", "6c", 0, 0, 0.2512], ["Se", "18h", 0.1653, 0.8347, 0.0812]], "relaxed_in": "r²SCAN+rVV10", "starting_structure": "a calculated one from the Alexandria database"}, "ground_state": {"method": "r²SCAN+rVV10", "program": "our DFT code", "energy_above_hull_meV_per_atom": 20, "magnetic_order": "antiferromagnetic"}, "notes_on_the_results": {"notes": ["Part of Ti 3d lies far down, among the s bands, which pull its lower mark down to −6.9 eV, so that isn't given as a value.", "Within 1.5 eV of the Fermi level the density of states, per eV and atom and averaged over about 0.1 eV, is highest (1.24) at +1.30 eV. It stays above half of that from +1.12 to +1.48 eV. Within 1.5 eV of the Fermi level it is lowest (0.090) at +0.50 eV.", "The remaining notes are on the crystal's structure and ground state.", "The crystal's relaxation began in space group C2/m with 12 atoms in the primitive cell, and ended within 0.03 Å of the higher symmetry of space group R-3m."]}, "run_times": {"this_property": ["Our DFT code, r²SCAN+rVV10 single point with density of states (24 atoms, 100 k-points, 630-point k-mesh for the density of states, spin-polarised): 4.8 min on 16 vCPUs (AMD EPYC)."]}}